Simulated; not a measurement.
{"formula": "Ba9Ge4O", "space_group": "I4/m", "property": "Seebeck coefficient against doping and temperature", "of": {"carriers": "holes"}, "method": {"name": "Boltzmann equation at a constant relaxation time, on r²SCAN's bands with spin–orbit coupling", "program": "The DFT code and BoltzTraP2 26.3.1", "known_error": "In our tests on 18 doped crystals with gaps under 1 eV in r²SCAN, it missed 76 measured coefficients by 24 μV/K in the median, and nine in ten by under 100. Our checks add no k-points between the lines that a note describes, so a value can occasionally be off by several times what they show, above all where many bands cross near an edge, as in a supercell."}, "notes": ["The undoped values hang on the gap, and the coefficient above all on the assumption that electrons and holes have the same relaxation time. At 300 K they hold only for a perfect crystal, since a real one's defects can outnumber so few carriers.", "Each mass is that of one parabolic band with as many holes and the same conductivity or Seebeck coefficient. Those are of the holes alone, and count the undoped crystal's own among them.", "The values without an axis are for grains of all orientations side by side.", "While one sign of carrier conducts, the coefficient depends on how the relaxation time changes with energy, and not on its length. The second set of values has scattering in proportion to the density of states, which in doped crystals missed measurements by more, nearly always falling short, and sometimes had the wrong sign.", "Doping only moves the Fermi level in the static crystal's bands, which is crude at 10²¹ per cm³. Phonon drag and polarons are left out, and whether the crystal can be so doped or so heated isn't calculated."], "caution": "Some of these results are doubtful; see the notes after them.", "values": {"net_doping_per_cm3": [1e+18, 1e+19, 1e+20, 1e+21], "seebeck_coefficient_microvolt_per_K": {"300 K": [595, 411, 227, 77], "600 K": [-185, 92, 308, 138], "900 K": [-150, -126, 134, 175]}, "seebeck_coefficient_with_scattering_by_density_of_states_microvolt_per_K": {"300 K": [396, 307, 131, 11], "600 K": [-278, -260, 162, 69], "900 K": [-194, -198, -163, 88]}, "seebeck_coefficient_by_axis_microvolt_per_K": {"a": {"300 K": [592, 410, 227, 76], "600 K": [-217, 44, 302, 132], "900 K": [-181, -162, 91, 165]}, "c": {"300 K": [599, 411, 226, 78], "600 K": [-131, 160, 314, 144], "900 K": [-96, -67, 189, 185]}}, "conductivity_over_relaxation_time_1e18_per_ohm_m_s": {"300 K": [0.024, 0.24, 2.2, 15], "600 K": [0.36, 0.31, 1.5, 11], "900 K": [1.8, 1.7, 1.7, 9.0]}, "conductivity_over_relaxation_time_by_axis_1e18_per_ohm_m_s": {"a": {"300 K": [0.02, 0.19, 1.8, 12], "600 K": [0.34, 0.27, 1.2, 9.1], "900 K": [1.7, 1.6, 1.4, 7.0]}, "c": {"300 K": [0.033, 0.32, 3.0, 20], "600 K": [0.4, 0.38, 2.0, 16], "900 K": [2.0, 1.9, 2.2, 13]}}, "undoped_seebeck_coefficient_microvolt_per_K": {"300 K": -342, "600 K": -209, "900 K": -152}, "undoped_seebeck_coefficient_with_scattering_by_density_of_states_microvolt_per_K": {"300 K": -518, "600 K": -275, "900 K": -193}, "undoped_seebeck_coefficient_by_axis_microvolt_per_K": {"a": {"300 K": -392, "600 K": -238, "900 K": -183}, "c": {"300 K": -246, "600 K": -160, "900 K": -99}}, "undoped_conductivity_over_relaxation_time_1e18_per_ohm_m_s": {"300 K": 0.0051, "600 K": 0.38, "900 K": 1.8}, "undoped_conductivity_over_relaxation_time_by_axis_1e18_per_ohm_m_s": {"a": {"300 K": 0.005, "600 K": 0.36, "900 K": 1.7}, "c": {"300 K": 0.0053, "600 K": 0.41, "900 K": 2.0}}, "undoped_carriers_of_each_sign_per_cm3": {"300 K": 4.7e+16, "600 K": 5.2e+18, "900 K": 3.7e+19}, "fermi_level_below_the_valence_band_top_eV": {"300 K": [-0.11, -0.05, 0.02, 0.11], "600 K": [-0.21, -0.17, -0.06, 0.08], "900 K": [-0.24, -0.23, -0.15, 0.04]}, "conductivity_mass_in_electron_masses": {"300 K": [1.2, 1.2, 1.3, 1.9], "600 K": [1.9, 1.9, 1.9, 2.5], "900 K": [2.7, 2.7, 2.7, 3.1]}, "seebeck_mass_in_electron_masses": {"300 K": [2.4, 2.4, 2.6, 2.7], "600 K": [2.7, 2.7, 2.7, 2.7], "900 K": [2.7, 2.7, 2.7, 2.7]}, "highest_power_factor_over_relaxation_time_1e10_W_per_m_K2_s": {"300 K": 14, "600 K": 23, "900 K": 27}, "doping_at_that_power_factor_per_cm3": {"300 K": 3e+20, "600 K": 6e+20, "900 K": 1e+21}, "seebeck_coefficient_at_that_power_factor_microvolt_per_K": {"300 K": 156, "600 K": 177, "900 K": 175}, "gap_of_these_bands_eV": 0.32}, "structure": {"cell": {"a": 13.491, "c": 5.591}, "sites": [["Ba", "2a", 0, 0, 0], ["Ba", "8h", 0.1204, 0.3543, 0], ["Ba", "8h", 0.3289, 0.607, 0], ["Ge", "8h", 0.0993, 0.7559, 0], ["O", "2b", 0, 0, 0.5]], "relaxed_in": "r²SCAN", "starting_structure": "a calculated one, made by putting other elements into a structure from the Materials Project or the Crystallography Open Database and relaxing it with the learned potential PET-OMat"}, "ground_state": {"method": "r²SCAN", "program": "dft", "energy_above_hull_meV_per_atom": 31, "magnetic_order": "none"}, "notes_on_the_results": {"notes": ["The undoped crystal's own electrons and holes change the coefficient by 10 μV/K or more up to 10¹⁸ per cm³ at 300 K, up to 10²⁰ at 600 K and up to 10²⁰ at 900 K, and the second set's often at heavier doping and lower temperature too. Those values, of which some even have their sign reversed, hang on the gap, and on giving electrons and holes the same relaxation time. r²SCAN usually makes a gap too narrow. HSE06 gives these bands a gap of 0.39 eV.", "The bands have a gap of 0.32 eV, against a gap of 0.31 eV without spin–orbit coupling.", "Within 0.3 eV of their top, the valence bands have maxima at a point near k = (0, 0, 0.42) (2 valleys), at a point near k = (1, 0, 0.08) (2 valleys, 0.04 eV lower), at a point near k = (0.04, 0.71, 0) (one valley, 0.15 eV lower), at a point near k = (0, 0, 0.5) (2 valleys, 0.15 eV lower) and further off at other points. Here k is in the reciprocal axes of the conventional cell. Valleys with a barrier of under 15 meV between them count as one. Where two bands cross, the interpolation can make the crossing look like a valley.", "The sums count the calculated bands' states within 1.2 eV of the band edges, with BoltzTraP2's limit on the Fermi function's argument (fd._FD_XMAX) set to 60. For the second set, our script finds the mean squared velocity at each energy in bins of 0.005 meV, on up to eight randomly shifted k-meshes.", "BoltzTraP2 interpolated the bands from 495 k-points that symmetry leaves distinct, and misses further points near the edges by about 2 meV. The crystal's lattice planes lie up to 9.5 Å apart, so each k-point near a band edge was put on a line of 12 across the zone, at right angles to those planes. As a check, the sums were repeated with lines of half as many, with other random shifts. That changes the given tables of Seebeck coefficients and conductivities by 3% or less, with a coefficient's size taken as at least 86 μV/K and at most 500.", "The highest power factor is sought among the dopings of 10¹⁷ to 10²¹ per cm³ that give the coefficient the carriers' own sign, and leave the Fermi level within 0.5 eV of the gap. At 900 K it is still rising at one of those limits.", "The remaining notes are on the crystal's structure and ground state.", "In r²SCAN, a gap as narrow as this crystal's is often half the real one, or less."]}, "run_times": {"this_property": ["r²SCAN+SOC single point with band energies, 6 runs (14 atoms, 48 k-points): from 18 s (bands at 3 k-points) to 3.2 min (bands at 186 k-points) on 16 vCPUs, summing to 8.6 min.", "BoltzTraP2, band interpolation and Boltzmann transport, 2 runs (14 atoms, 17 bands): 22 s (311 irreducible k-points) and 26 s (495 irreducible k-points) on 4 vCPUs (AMD EPYC).", "BoltzTraP2, band interpolation and search for valleys (14 atoms, 17 bands, 130 irreducible k-points): 4 s on 4 vCPUs (AMD EPYC).", "Together these used 2.4 vCPU-hours."]}}